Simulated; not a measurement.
{"film": "amorphous La₂Si₂O₇", "guest": "Ag", "method": "Plane-wave PAW DFT in our DFT code, at Γ, in fixed periodic cells with one added atom of the guest. Many starts were proposed by a learned potential, and r²SCAN found every structure here, with a cutoff of 330 eV, coarse grids and a held total spin. Energies are single points at those structures, with a free spin and the program's search for lower electronic states, in r²SCAN, r²SCAN+rVV10 and PBEsol at 570 eV, and in HSE06 and DD-PBE0 at 510 eV. (The cutoffs are smooth, and the program's warnings quote their upper ends, 10% higher.) Another method may prefer another site, spin or path than r²SCAN's. DD-PBE0 is PBE0 with 1/ε∞ of exact exchange, here 0.31. A full shell with a wide gap was tested for a magnetic state only in r²SCAN. There is no spin–orbit coupling, and no thermal or zero-point term. A cell's highest filled and lowest empty Kohn–Sham levels are given where they lie at the guest, shifted for its images, which can put them outside the gap.", "cells": "The film is modelled by 6 periodic cells, with no surface, which were chosen from 8 for a low energy, a wide gap and few dangling bonds. First the learned potential PET-MAD-S 1.6 quenched them from the melt at a median rate of about 70 K/ps, with springs to keep hot anions from pairing. r²SCAN, in an earlier build of our DFT code, then aged each by keeping whichever of over 100 local disturbances lowered it, and r²SCAN+rVV10 relaxed it to zero stress. This record uses 2 of them.", "check_against_measurements": "We found no measured energy of solution or charge level to check these against. Ten ions' bonds in silica, two silicate glasses and As₂Se₃ were a mean of 3.7% from those in X-ray absorption, and mostly too long, which missed our mark of 3%. The measured ions have compensating charges nearby, which these lack, and six are in a glass of another composition.", "known_errors": "Cells scatter by a median 0.14 eV, and in 10 trials another seed's first search moved the stablest energy by a mean of 0.15 eV (each about 6% of a typical one), and at worst by 0.65 eV. In cells four times as large, 9 energies at charge +1 moved by a mean of 0.02 eV (about 1%), 16 at +2 by 0.10 eV (2%), and 10 at higher charges by 0.25 eV (5%), and at worst by 0.53 eV. About a tenth of charged sites have a potential that is centred away from the guest, and can be further off. VASP's r²SCAN, at the same structures, differed from 21 energies of solution by a mean of 0.04 eV (1.5%). A search twice as hard found a site over 0.1 eV lower for 16 of 81 charges, and ended that much higher for 3. Real films have rarer and deeper sites, and other defects, than a few small cells do, and their density may differ.", "film_alone": {"atoms_in_a_cell": {"La": 20, "O": 70, "Si": 20}, "density_g_per_cm3": 4.71, "r²SCAN_permittivity_at_Γ_as_a_median_of_three_cells": {"static": 13.55, "optical": 3.24}, "gap_at_Γ_eV": {"r²SCAN": 4.78, "r²SCAN+rVV10": 4.72, "PBEsol": 4.19, "HSE06": 6.01, "DD-PBE0": 7.32}}, "definitions": "An energy of solution is that of moving one atom from its own crystal (fcc Ag, relaxed in each semilocal method on a dense mesh), or from the vacuum, to the lowest site found in a cell. Any electrons go to or from the middle of that method's gap. A real contact sets another Fermi level, and each eV higher adds the charge × 1 eV, so a negative energy needn't mean that the metal dissolves. A charge is the whole cell's, and needn't be the guest's oxidation state. Its images are corrected by Kumagai and Oba's scheme. Charges from −1 to +2 were tried. A learned potential relaxed over 100 starts in a cell, in its voids and its bonds, and at each charge r²SCAN relaxed the lowest few and some others. In cell 1 r²SCAN also started from low sites found there for W, Ca and Ir. In cell 2 r²SCAN also started from low sites found there for Mn, Au and In. The guest replaces no atom, so a slow reaction with the film could end lower. A charge has values only if r²SCAN leaves no loose electron, hole or spin in the film in at least half of the cells, though the film's own bonds may take up or give a pair of electrons. A level under 0 or over the gap lies in a band. Two of the film's atoms count as bonded up to 0.33 Å over their covalent radii's sum, unless both are Si, Ge, B or P and they share two or more N, O or C neighbours. A bond is listed as broken or made only if their distance also changes by over 0.5 Å, and a metal's contacts with metals, Si or Ge aren't listed.", "stablest_charge_at_mid-gap": {"r²SCAN": "+1", "r²SCAN+rVV10": "+1", "PBEsol": "+1", "HSE06": "+1", "DD-PBE0": "+1"}, "its_mean_energy_of_solution_eV": {"from_its_crystal": {"r²SCAN": 0.92, "r²SCAN+rVV10": 0.75, "PBEsol": 1.07}, "from_the_free_atom": {"r²SCAN": -1.95, "r²SCAN+rVV10": -2.42, "PBEsol": -2.02, "HSE06": -1.37, "DD-PBE0": -1.49}}, "references'_moments_μB": {"the_free_atom": 1.0}, "mean_charge_levels_over_the_valence_edge_eV": {"r²SCAN": {"+2/+1": 0.84, "+1/−1": 3.48}, "r²SCAN+rVV10": {"+2/+1": 0.85, "+1/−1": 3.47}, "PBEsol": {"+2/+1": 0.58, "+1/−1": 2.99}, "HSE06": {"+2/+1": 1.37, "+1/−1": 4.2}, "DD-PBE0": {"+2/+1": 2.05, "+1/−1": 4.98}}, "methods_agree_on": {"the_stablest_charge": true, "the_sign_from_its_crystal": true, "the_sign_from_the_free_atom": true}, "by_charge": {"−1": {"mean_from_its_crystal_eV": {"r²SCAN+rVV10": 2.97, "PBEsol": 2.85}, "mean_from_the_free_atom_eV": {"r²SCAN+rVV10": -0.2, "PBEsol": -0.24, "HSE06": 1.03, "DD-PBE0": 1.15}, "r²SCAN_lowest_sites": {"cell 1": {"charge_correction_in_that_eV": 0.12, "film's_bonds_changed": {"broken": {"La–O": 7}, "made": {"La–O": 6}}, "guest's_Bader_charge_e": -0.44, "cell's_moment_μB": 0, "highest_filled_level": {"over_the_film's_valence_edge_eV": 2.81, "share_on_the_guest": 0.48}}, "cell 2": {"charge_correction_in_that_eV": 0.15, "film's_bonds_changed": {"broken": {"La–O": 1, "Si–O": 1}, "made": {"La–O": 2}}, "neighbours_Å": "O 2.15, Si 2.37, O 2.65, O 2.70, La 3.15, La 3.48", "guest's_Bader_charge_e": -0.04, "cell's_moment_μB": 0, "highest_filled_level": {"over_the_film's_valence_edge_eV": 1.73, "share_on_the_guest": 0.35}}}}, "0": {"mean_from_its_crystal_eV": {"r²SCAN": 2.43, "r²SCAN+rVV10": 2.27, "PBEsol": 2.62}, "mean_from_the_free_atom_eV": {"r²SCAN": -0.44, "r²SCAN+rVV10": -0.9, "PBEsol": -0.47, "HSE06": 0.38, "DD-PBE0": 0.38}, "r²SCAN_lowest_sites": {"cell 1": {"from_its_crystal_eV": 2.38, "film's_bonds_changed": {"broken": {"La–O": 43, "Si–O": 2}, "made": {"La–O": 40, "Si–O": 2}}, "guest's_Bader_charge_e": 0.14, "cell's_moment_μB": 1.0, "guest's_Hirshfeld_moment_μB": 0.34, "highest_filled_level": {"over_the_film's_valence_edge_eV": 3.34, "share_on_the_guest": 0.41}, "lowest_empty_level": {"over_the_film's_valence_edge_eV": 4.32, "share_on_the_guest": 0.33}}, "cell 2": {"film's_bonds_changed": {"broken": {"La–O": 9}, "made": {"La–O": 8}}, "neighbours_Å": "O 2.34, O 2.57, La 3.20, La 3.49", "guest's_Bader_charge_e": 0.1, "cell's_moment_μB": 1.0, "guest's_Hirshfeld_moment_μB": 0.45, "highest_filled_level": {"over_the_film's_valence_edge_eV": 2.16, "share_on_the_guest": 0.5}, "lowest_empty_level": {"over_the_film's_valence_edge_eV": 3.15, "share_on_the_guest": 0.48}}}}, "+1": {"mean_from_its_crystal_eV": {"r²SCAN": 0.92, "r²SCAN+rVV10": 0.75, "PBEsol": 1.07}, "mean_from_the_free_atom_eV": {"r²SCAN": -1.95, "r²SCAN+rVV10": -2.42, "PBEsol": -2.02, "HSE06": -1.37, "DD-PBE0": -1.49}, "r²SCAN_lowest_sites": {"cell 1": {"charge_correction_in_that_eV": 0.05, "film's_bonds_changed": {"broken": {"La–O": 43, "Si–O": 2}, "made": {"La–O": 40, "Si–O": 2}}, "guest's_Bader_charge_e": 0.61, "cell's_moment_μB": 0, "highest_filled_level": {"over_the_film's_valence_edge_eV": 1.14, "share_on_the_guest": 0.52}, "atoms_within_3.6_Å_of_the_guest_xyz": "O 0.65 0.69 -1.94; O -1.76 0.56 1.39; O 0.26 -1.39 2.04; O 2.28 -1.01 0.07; O -0.66 -2.56 -1.05; Si -3.10 -0.03 0.73; La -0.30 -0.98 -3.19; O 0.58 1.05 3.15; O 2.99 1.66 0.38; Si 3.46 0.07 0.34; Si 0.33 -0.53 3.44; O -3.40 0.61 -0.72; La -0.91 2.62 2.23"}, "cell 2": {"charge_correction_in_that_eV": 0.04, "film's_bonds_changed": {"broken": {"La–O": 6}, "made": {"La–O": 6}}, "neighbours_Å": "O 2.05, O 2.15, O 2.62", "guest's_Bader_charge_e": 0.54, "cell's_moment_μB": 0, "highest_filled_level": {"over_the_film's_valence_edge_eV": 0.16, "share_on_the_guest": 0.44}}}}}, "doubts": ["Some of these results are doubtful; see the notes after them."], "notes_on_the_results": {"doubts": ["At charge −1 in cell 1, a site that was lower only by the film's own settling was passed over.", "At charge 0 in cell 1, a site that was lower only by the film's own settling was passed over.", "At charge 0 in cell 2, the film ends 0.11 eV lower in r²SCAN once the guest is taken out again, and that gain isn't counted.", "At charge +1 in cell 1, a site that was lower only by the film's own settling was passed over.", "At charge +1 in cell 2, the film ends 0.11 eV lower in r²SCAN once the guest is taken out again, and that gain isn't counted.", "At charge +2 in cell 2, the film ends 0.11 eV lower in r²SCAN once the guest is taken out again, and that gain isn't counted."]}, "run_times": ["the guest's starting places, by geometry alone, 2 runs: 7 to 9 s each on 4 vCPUs (AMD EPYC 9755).", "relaxations with a learned potential, and not DFT, 16 runs (111 atoms): 5 to 32 s each on one shared H100.", "relaxations at each charge, in r²SCAN at the searches' cutoff, in our DFT code, 2 runs (111 atoms): 90 to 114 s each on one H100.", "relaxations at each charge, in r²SCAN at the searches' cutoff, in our DFT code, 10 runs (111 atoms): 297 to 1,032 s each on 4 vCPUs (AMD EPYC 9755).", "relaxations of the film with the guest taken out, in r²SCAN at the searches' cutoff, in our DFT code, 8 runs (110 atoms): 147 to 636 s each on 4 vCPUs (AMD EPYC 9755).", "single points in r²SCAN, with the search for lower states, in our DFT code, 6 runs (110 atoms): 89 to 435 s each on 8 vCPUs (AMD EPYC 9755).", "single points in r²SCAN, then r²SCAN+rVV10, then PBEsol, with the search for lower states, in our DFT code, 10 runs (110 to 111 atoms): 94 to 438 s each on 8 vCPUs (AMD EPYC, AMD EPYC 9755, Intel Xeon).", "single points in HSE06, then DD-PBE0, with the search for lower states, in our DFT code, 2 runs (110 atoms): 14 to 22 s each on one H200.", "single points in HSE06, then DD-PBE0, with the search for lower states, in our DFT code, 4 runs (111 atoms): 17 to 38 s each on one H100.", "single points in HSE06, then DD-PBE0, with the search for lower states, in our DFT code, 4 runs (111 atoms): 305 to 716 s each on 16 vCPUs (AMD EPYC 9755, Intel Xeon 6975P-C).", "the free atom in r²SCAN, in our DFT code (1 atoms): 19 s on 8 vCPUs (AMD EPYC).", "the free atom in r²SCAN+rVV10, in our DFT code (1 atoms): 20 s on 8 vCPUs (AMD EPYC).", "the free atom in PBEsol, in our DFT code (1 atoms): 10 s on 8 vCPUs (AMD EPYC).", "the free atom in HSE06, in our DFT code (1 atoms): 25 s on 8 vCPUs (AMD EPYC).", "the free atom in DD-PBE0, in our DFT code (1 atoms): 45 s on 8 vCPUs (AMD EPYC 9755).", "the guest's own crystal, relaxed in r²SCAN, in our DFT code (1 atoms): 9 s on 8 vCPUs (AMD EPYC).", "the guest's own crystal, relaxed in r²SCAN+rVV10, in our DFT code (1 atoms): 10 s on 8 vCPUs (AMD EPYC).", "the guest's own crystal, relaxed in PBEsol, in our DFT code (1 atoms): 7 s on 8 vCPUs (AMD EPYC)."]}